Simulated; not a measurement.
{"material": "amorphous Tb₀.₆In₀.₄O₁.₅ on monolayer WSe₂", "family": "amorphous insulators on monolayer channels", "design": {"channel": "WSe2", "host": "Tb", "guest": "In", "share": 0.4, "nitrogen": 0}, "what": "one periodic stack of amorphous Tb₀.₆In₀.₄O₁.₅ and monolayer WSe₂, with two interfaces", "formula": "In20Tb30W12H8O79Se24", "method": "A stack is periodic, with one perfect trigonal prismatic sheet of 12 formula units between the two faces of a film of the insulator. The film was melted and quenched alone by the learned potential PET-MAD, with every mass set to 25 u, and four hydrogens on each face, which extra anions balance (two H₂O in an oxide). Restraints kept it within 21 Å, the anions apart, and each hydrogen on an anion near its face. That potential, with D3's dispersion, laid the sheet on the film and set the stack's height. Then r²SCAN+rVV10 relaxed its atoms for up to about eight steps at Γ, and r²SCAN at one other k-point lined up the sheet and the film's middle by the potentials at their atoms. The insulator's edges are medians over 6 cells of the glass alone, which PET-MAD quenched and r²SCAN relaxed. They are from PBE0 with 1/ε∞ of exact exchange, in one snapshot of PET-MAD's zero-point and 300 K vibrations. The sheet is cut from the 2H crystal, as r²SCAN+rVV10 relaxes that. Its edges are the free sheet's in HSE06, each moved as spin–orbit coupling moves r²SCAN's. The code is our DFT code, but for the crystal, the spin–orbit shifts and the glass's ε∞, which are VASP's.", "check_against_measurements": {"summary": "This method failed its check, against 20 barriers for holes by photoemission on MoS₂ and WS₂ of one or more layers. A change of insulator was 1.31 eV off (root mean square), where 0.5 was allowed and predicting no change gives 1.28. The values were 1.0 eV off, and the worst, one each of TiO₂ and ZnO, 2.5 eV. Three changes of channel on silica were 0.95 eV off, against 0.57. Six conduction edges by internal photoemission were from 0.4 eV too low to 1.4 eV too high. These figures are from before hydrogen was tethered to the anions in the melt. The channel's gap, which the barrier for electrons subtracts, is unchecked, as are the density, the permittivity and the bonds.", "properties": {}}, "known_limit": "Where our DFT code holds a lanthanide's 4f shell in the core, it uses pslibrary's PAW files with an added f projector. That projector was set by agreement with VASP, so a repeat in VASP isn't wholly independent.", "caveats": ["The barriers rest on the dipoles of the film's faces, which the potential and the assumed amount of hydrogen set, and the standard errors leave that out. The potential feels no long-range field, and nothing keeps a film unpolarised. So a stack's barriers are for the film's middle, between faces whose own can differ by 2 eV. An insulator that is grown on a sheet may meet it quite differently, and its screening of the sheet's gap isn't included.", "A stack has a gap if r²SCAN gives it over 0.3 eV at its one k-point. The others are averaged in, and the mean is unsound if they are the majority.", "The learned potential treated Tb as Y. DFT has Tb with its 4f shell in the core, so the edges leave out any 4f levels.", "By our own rule, a cell is partly crystallised if its cations' strongest Bragg peak is over half a perfect crystal's. Glassy ones have 0.15 to 0.4 of it, and some lie between.", "The hybrid's gaps of these glasses can miss those of real films by about 2 eV either way. Silica's is 9.9 eV against a measured 8.9 (Afanas'ev and Stesmans, 2000).", "The quick quench leaves defects in some films, such as molecules of water, or silicon with under four anions."], "this_stack": {"electron_barrier_ev": 1.97, "hole_barrier_ev": 0.522, "r2scan_gap_at_one_k_point_ev": 0.246}, "mean_of_all_stacks": {"electron_barrier_ev": 1.053, "hole_barrier_ev": 1.439, "percent_with_a_gap": 93.75}, "partly_crystallised": false, "strongest_bragg_peak_of_the_cations": 0.259, "closest_pair_across_without_hydrogen": {"atoms": "Se–In", "angstrom": 2.88}, "hydrogens_on_no_anion": 0, "oxygens_with_two_or_more_hydrogens": 0, "quench_ps": 14.7, "structure_from_learned_potential": {"lattice_angstrom": [[11.424, 0.0, 0.0], [-5.712, 9.894, 0.0], [0.0, 0.0, 25.653]], "sites_fractional": [["W", 0.1815, 0.681, 0.0435], ["Se", 0.8491, 0.3492, 0.9777], ["Se", 0.8481, 0.3481, 0.1082], ["W", 0.3487, 0.0148, 0.0432], ["Se", 0.0153, 0.68, 0.9779], ["Se", 0.0156, 0.6818, 0.1086], ["W", 0.1811, 0.1809, 0.0432], ["Se", 0.8497, 0.8486, 0.9779], ["Se", 0.8513, 0.8492, 0.1059], ["W", 0.3469, 0.5145, 0.043], ["Se", 0.0152, 0.1816, 0.9779], ["Se", 0.0143, 0.1811, 0.108], ["W", 0.5145, 0.8481, 0.0435], ["Se", 0.1808, 0.5147, 0.9782], ["Se", 0.1818, 0.5144, 0.1082], ["W", 0.5148, 0.348, 0.0436], ["Se", 0.1832, 0.0157, 0.9778], ["Se", 0.1825, 0.015, 0.1079], ["W", 0.6817, 0.6819, 0.043], ["Se", 0.3474, 0.3479, 0.9792], ["Se", 0.3479, 0.3484, 0.1081], ["W", 0.8485, 0.016, 0.0426], ["Se", 0.5149, 0.6817, 0.9782], ["Se", 0.5153, 0.6817, 0.1078], ["W", 0.6822, 0.184, 0.0426], ["Se", 0.3478, 0.8473, 0.9785], ["Se", 0.3488, 0.8483, 0.1083], ["W", 0.8491, 0.5148, 0.0434], ["Se", 0.5148, 0.1816, 0.9785], ["Se", 0.5153, 0.1817, 0.1081], ["W", 0.0187, 0.8484, 0.0423], ["Se", 0.6817, 0.5146, 0.9791], ["Se", 0.6818, 0.5155, 0.1082], ["W", 0.0146, 0.3482, 0.0431], ["Se", 0.6809, 0.0154, 0.9784], ["Se", 0.6813, 0.0167, 0.1068], ["Tb", 0.72, 0.0356, 0.3221], ["Tb", 0.5931, 0.7956, 0.8338], ["In", 0.1867, 0.5095, 0.436], ["Tb", 0.8213, 0.975, 0.6057], ["O", 0.017, 0.4876, 0.6512], ["O", 0.6623, 0.8475, 0.758], ["O", 0.6318, 0.6305, 0.3617], ["In", 0.5305, 0.2873, 0.6399], ["O", 0.8237, 0.5911, 0.6444], ["Tb", 0.3152, 0.8851, 0.4753], ["O", 0.6742, 0.028, 0.6551], ["In", 0.9525, 0.9665, 0.2773], ["In", 0.1108, 0.1717, 0.676], ["O", 0.5343, 0.469, 0.6607], ["Tb", 0.5754, 0.406, 0.3632], ["O", 0.3625, 0.0666, 0.7939], ["Tb", 0.9507, 0.9064, 0.4959], ["O", 0.7674, 0.0073, 0.8621], ["Tb", 0.5705, 0.1039, 0.7786], ["O", 0.2622, 0.5043, 0.5702], ["O", 0.7972, 0.7647, 0.2461], ["Tb", 0.2744, 0.1534, 0.4285], ["O", 0.8049, 0.5257, 0.3205], ["O", 0.1431, 0.8414, 0.7528], ["O", 0.371, 0.6573, 0.8151], ["O", 0.4755, 0.3678, 0.4396], ["O", 0.9439, 0.9234, 0.8082], ["O", 0.6351, 0.905, 0.5562], ["O", 0.189, 0.6624, 0.4833], ["Tb", 0.1813, 0.6374, 0.5986], ["Tb", 0.6862, 0.4903, 0.7242], ["O", 0.2547, 0.9451, 0.4033], ["O", 0.254, 0.1328, 0.7066], ["O", 0.3868, 0.6777, 0.6491], ["O", 0.4315, 0.9046, 0.7349], ["O", 0.109, 0.5889, 0.7755], ["O", 0.4082, 0.0833, 0.6222], ["Tb", 0.8431, 0.3691, 0.3536], ["O", 0.9785, 0.4755, 0.4195], ["Tb", 0.292, 0.13, 0.5625], ["O", 0.5293, 0.588, 0.5604], ["O", 0.8064, 0.1503, 0.4079], ["Tb", 0.5922, 0.288, 0.4852], ["O", 0.1119, 0.8197, 0.8579], ["O", 0.2392, 0.2418, 0.5044], ["O", 0.3951, 0.6308, 0.2393], ["In", 0.0121, 0.81, 0.604], ["O", 0.7941, 0.1915, 0.7686], ["Tb", 0.885, 0.392, 0.811], ["O", 0.486, 0.926, 0.8458], ["O", 0.5444, 0.8149, 0.3192], ["Tb", 0.7115, 0.996, 0.4781], ["O", 0.3842, 0.1845, 0.3453], ["Tb", 0.848, 0.2485, 0.6839], ["In", 0.2859, 0.2726, 0.304], ["O", 0.9663, 0.1951, 0.6268], ["O", 0.8211, 0.5263, 0.8519], ["O", 0.1989, 0.2809, 0.3717], ["Tb", 0.5824, 0.6491, 0.2821], ["O", 0.9078, 0.0666, 0.525], ["In", 0.5455, 0.8308, 0.6921], ["O", 0.3671, 0.8496, 0.5599], ["O", 0.2083, 0.8164, 0.2803], ["O", 0.6827, 0.328, 0.4059], ["O", 0.9914, 0.9509, 0.6512], ["O", 0.255, 0.3873, 0.7189], ["O", 0.8381, 0.7967, 0.5662], ["O", 0.0698, 0.5429, 0.2847], ["Tb", 0.303, 0.7012, 0.2997], ["Tb", 0.296, 0.9709, 0.6963], ["In", 0.6245, 0.4938, 0.8566], ["O", 0.795, 0.4466, 0.5088], ["O", 0.1602, 0.0839, 0.2716], ["Tb", 0.9541, 0.1315, 0.8091], ["O", 0.059, 0.3093, 0.4594], ["In", 0.999, 0.1644, 0.3958], ["Tb", 0.0882, 0.2835, 0.5518], ["O", 0.1777, 0.1812, 0.8166], ["In", 0.3514, 0.4771, 0.6422], ["O", 0.504, 0.3242, 0.5581], ["O", 0.9475, 0.1002, 0.7263], ["O", 0.6988, 0.7887, 0.6599], ["O", 0.0503, 0.3489, 0.8253], ["Tb", 0.4471, 0.7175, 0.5365], ["O", 0.7083, 0.2769, 0.6234], ["O", 0.4694, 0.4338, 0.2869], ["In", 0.8644, 0.4565, 0.5905], ["O", 0.8247, 0.0332, 0.2448], ["In", 0.9038, 0.7318, 0.8348], ["O", 0.1529, 0.7866, 0.6504], ["In", 0.6843, 0.6367, 0.6095], ["O", 0.1271, 0.936, 0.5392], ["In", 0.4175, 0.4284, 0.5105], ["In", 0.1558, 0.9904, 0.8113], ["O", 0.4921, 0.8572, 0.4572], ["Tb", 0.5666, 0.0454, 0.586], ["O", 0.8392, 0.4301, 0.7337], ["In", 0.7175, 0.8714, 0.1949], ["In", 0.2172, 0.4833, 0.7809], ["O", 0.3009, 0.6173, 0.372], ["O", 0.9342, 0.2525, 0.3139], ["O", 0.389, 0.1017, 0.4904], ["Tb", 0.2706, 0.7929, 0.8057], ["O", 0.3885, 0.5687, 0.4668], ["O", 0.4724, 0.3, 0.8713], ["O", 0.012, 0.6534, 0.5616], ["O", 0.9263, 0.7336, 0.4474], ["O", 0.9823, 0.3961, 0.545], ["O", 0.0022, 0.8364, 0.3217], ["O", 0.6565, 0.1873, 0.3094], ["O", 0.6801, 0.1588, 0.5113], ["Tb", 0.8473, 0.7888, 0.3847], ["O", 0.0476, 0.023, 0.4247], ["O", 0.5438, 0.4733, 0.7834], ["Tb", 0.8554, 0.871, 0.7248], ["O", 0.243, 0.2692, 0.6121], ["In", 0.9811, 0.6097, 0.4813], ["O", 0.8545, 0.6841, 0.7519], ["Tb", 0.0116, 0.6362, 0.7112], ["Tb", 0.9679, 0.6694, 0.2752], ["O", 0.6779, 0.2323, 0.8497], ["O", 0.705, 0.6979, 0.8658], ["In", 0.8728, 0.3113, 0.4766], ["Tb", 0.3674, 0.2673, 0.7704], ["O", 0.868, 0.9802, 0.3469], ["O", 0.7305, 0.8338, 0.4416], ["O", 0.5456, 0.2535, 0.7229], ["Tb", 0.5138, 0.7132, 0.4061], ["In", 0.224, 0.9712, 0.327], ["H", 0.9465, 0.2289, 0.279], ["H", 0.3493, 0.5656, 0.212], ["H", 0.5675, 0.17, 0.3195], ["H", 0.0453, 0.4487, 0.2844], ["H", 0.5008, 0.9818, 0.8759], ["H", 0.6211, 0.2479, 0.8731], ["H", 0.7302, 0.0666, 0.8668], ["H", 0.405, 0.2908, 0.896]]}, "structure_after_r2scan": {"lattice_angstrom": [[11.424, 0.0, 0.0], [-5.712, 9.894, 0.0], [0.0, 0.0, 25.653]], "sites_fractional": [["W", 0.1495, 0.6685, 0.0361], ["Se", 0.8161, 0.3351, 0.9717], ["Se", 0.8183, 0.3363, 0.1023], ["W", 0.3167, 0.0017, 0.0365], ["Se", 0.9831, 0.6686, 0.9706], ["Se", 0.9847, 0.6698, 0.102], ["W", 0.1488, 0.1676, 0.0364], ["Se", 0.8181, 0.8373, 0.9706], ["Se", 0.8164, 0.8359, 0.1005], ["W", 0.3155, 0.5014, 0.0357], ["Se", 0.983, 0.1684, 0.9706], ["Se", 0.9837, 0.1689, 0.1019], ["W", 0.4821, 0.8348, 0.0362], ["Se", 0.149, 0.5012, 0.9705], ["Se", 0.1501, 0.5021, 0.1013], ["W", 0.482, 0.3341, 0.0371], ["Se", 0.1505, 0.0016, 0.9704], ["Se", 0.1503, 0.002, 0.1016], ["W", 0.6511, 0.6696, 0.0357], ["Se", 0.3154, 0.3343, 0.9715], ["Se", 0.315, 0.335, 0.1016], ["W", 0.8177, 0.0033, 0.0363], ["Se", 0.484, 0.6692, 0.9704], ["Se", 0.4845, 0.6685, 0.1], ["W", 0.65, 0.1696, 0.0377], ["Se", 0.3158, 0.8352, 0.9707], ["Se", 0.3159, 0.8345, 0.1015], ["W", 0.8184, 0.5028, 0.0372], ["Se", 0.4847, 0.1686, 0.972], ["Se", 0.482, 0.1682, 0.1024], ["W", 0.9853, 0.8358, 0.0358], ["Se", 0.6503, 0.5008, 0.9728], ["Se", 0.65, 0.5026, 0.1016], ["W", 0.9834, 0.3349, 0.0365], ["Se", 0.6499, 0.0037, 0.9722], ["Se", 0.649, 0.9983, 0.1019], ["Tb", 0.7313, 0.0493, 0.3239], ["Tb", 0.5959, 0.7894, 0.8359], ["In", 0.1956, 0.5019, 0.4296], ["Tb", 0.8268, 0.9717, 0.6081], ["O", 0.0276, 0.4831, 0.6559], ["O", 0.6692, 0.8454, 0.7602], ["O", 0.6543, 0.6335, 0.3636], ["In", 0.5412, 0.2877, 0.6418], ["O", 0.8305, 0.5889, 0.646], ["Tb", 0.3236, 0.8799, 0.4766], ["O", 0.6765, 0.0247, 0.6582], ["In", 0.9553, 0.981, 0.271], ["In", 0.1141, 0.1624, 0.6816], ["O", 0.5414, 0.4706, 0.6604], ["Tb", 0.5555, 0.4032, 0.3689], ["O", 0.3699, 0.0603, 0.7994], ["Tb", 0.9543, 0.902, 0.4972], ["O", 0.7733, 0.0017, 0.8671], ["Tb", 0.5757, 0.0986, 0.78], ["O", 0.2889, 0.497, 0.5724], ["O", 0.7954, 0.7852, 0.2352], ["Tb", 0.2833, 0.1441, 0.4375], ["O", 0.8553, 0.5466, 0.3152], ["O", 0.1483, 0.8311, 0.7576], ["O", 0.3725, 0.6502, 0.8224], ["O", 0.4696, 0.3612, 0.4453], ["O", 0.9516, 0.9211, 0.8107], ["O", 0.6444, 0.9072, 0.5571], ["O", 0.202, 0.6555, 0.4833], ["Tb", 0.191, 0.6294, 0.6004], ["Tb", 0.6933, 0.4908, 0.7253], ["O", 0.2717, 0.9536, 0.4038], ["O", 0.2328, 0.1056, 0.7225], ["O", 0.3894, 0.6688, 0.6536], ["O", 0.4353, 0.8965, 0.7388], ["O", 0.1097, 0.5792, 0.7824], ["O", 0.4148, 0.0814, 0.6274], ["Tb", 0.8435, 0.3734, 0.3567], ["O", 0.9858, 0.472, 0.422], ["Tb", 0.2978, 0.1232, 0.5675], ["O", 0.5697, 0.6061, 0.5477], ["O", 0.8134, 0.1551, 0.4063], ["Tb", 0.6052, 0.2977, 0.4894], ["O", 0.1172, 0.82, 0.863], ["O", 0.2431, 0.2343, 0.5105], ["O", 0.4967, 0.7378, 0.2231], ["In", 0.024, 0.8089, 0.606], ["O", 0.8021, 0.1888, 0.7744], ["Tb", 0.8872, 0.388, 0.816], ["O", 0.4963, 0.9238, 0.8489], ["O", 0.5693, 0.8201, 0.3222], ["Tb", 0.7236, 0.0017, 0.4792], ["O", 0.3588, 0.2021, 0.3517], ["Tb", 0.8551, 0.2444, 0.6882], ["In", 0.2655, 0.2944, 0.3087], ["O", 0.9725, 0.1899, 0.6306], ["O", 0.8213, 0.523, 0.8564], ["O", 0.1739, 0.3334, 0.3686], ["Tb", 0.6083, 0.6617, 0.2852], ["O", 0.9167, 0.0656, 0.5274], ["In", 0.5502, 0.8264, 0.6946], ["O", 0.3754, 0.8454, 0.5623], ["O", 0.24, 0.8422, 0.2863], ["O", 0.6801, 0.3413, 0.4068], ["O", 0.0003, 0.9477, 0.6536], ["O", 0.2598, 0.3787, 0.7268], ["O", 0.8511, 0.7984, 0.5692], ["O", 0.1321, 0.5711, 0.2676], ["Tb", 0.3412, 0.7299, 0.2983], ["Tb", 0.301, 0.9645, 0.7005], ["In", 0.6257, 0.4924, 0.8563], ["O", 0.8124, 0.4511, 0.5121], ["O", 0.162, 0.1091, 0.2717], ["Tb", 0.9595, 0.1273, 0.8144], ["O", 0.0665, 0.3067, 0.466], ["In", 0.0051, 0.1671, 0.4011], ["Tb", 0.0956, 0.2781, 0.5569], ["O", 0.1887, 0.1833, 0.8272], ["In", 0.3534, 0.4686, 0.6516], ["O", 0.5081, 0.3242, 0.562], ["O", 0.9484, 0.0976, 0.7301], ["O", 0.7033, 0.7838, 0.6618], ["O", 0.0523, 0.3437, 0.8348], ["Tb", 0.4579, 0.7156, 0.5353], ["O", 0.7174, 0.277, 0.6261], ["O", 0.4515, 0.456, 0.2911], ["In", 0.8764, 0.4592, 0.5949], ["O", 0.8127, 0.0399, 0.2398], ["In", 0.9107, 0.7293, 0.8378], ["O", 0.1624, 0.782, 0.653], ["In", 0.6903, 0.6347, 0.6095], ["O", 0.1374, 0.9317, 0.5374], ["In", 0.4149, 0.4287, 0.5167], ["In", 0.1629, 0.9905, 0.8118], ["O", 0.5052, 0.8574, 0.4599], ["Tb", 0.5718, 0.0436, 0.5875], ["O", 0.8411, 0.4231, 0.7369], ["In", 0.7033, 0.8781, 0.1941], ["In", 0.2188, 0.4746, 0.7896], ["O", 0.3191, 0.6411, 0.371], ["O", 0.9153, 0.2662, 0.3012], ["O", 0.4052, 0.0991, 0.4964], ["Tb", 0.2757, 0.7894, 0.8118], ["O", 0.3936, 0.5637, 0.464], ["O", 0.4632, 0.3012, 0.8703], ["O", 0.0255, 0.6547, 0.5637], ["O", 0.9462, 0.7385, 0.4461], ["O", 0.0043, 0.4062, 0.5521], ["O", 0.0128, 0.8505, 0.3117], ["O", 0.6388, 0.1816, 0.3196], ["O", 0.6955, 0.1665, 0.5134], ["Tb", 0.8721, 0.8, 0.3824], ["O", 0.0595, 0.0261, 0.423], ["O", 0.549, 0.4797, 0.7832], ["Tb", 0.8623, 0.8678, 0.7273], ["O", 0.2519, 0.2615, 0.6207], ["In", 0.9986, 0.6147, 0.4828], ["O", 0.8623, 0.6806, 0.7553], ["Tb", 0.0198, 0.6304, 0.7153], ["Tb", 0.0137, 0.6848, 0.2701], ["O", 0.671, 0.2289, 0.8525], ["O", 0.7113, 0.6963, 0.8693], ["In", 0.891, 0.3192, 0.4836], ["Tb", 0.3743, 0.2662, 0.7757], ["O", 0.886, 0.9952, 0.3437], ["O", 0.753, 0.8456, 0.4399], ["O", 0.5432, 0.2497, 0.7251], ["Tb", 0.5294, 0.717, 0.4073], ["In", 0.2261, 0.9896, 0.3291], ["H", 0.9127, 0.2509, 0.2641], ["H", 0.4469, 0.6813, 0.1937], ["H", 0.5634, 0.1608, 0.3424], ["H", 0.0868, 0.4759, 0.2764], ["H", 0.5135, 0.9879, 0.8764], ["H", 0.6063, 0.2409, 0.8727], ["H", 0.7338, 0.0591, 0.8703], ["H", 0.3739, 0.2866, 0.8788]]}, "definitions": "The barrier for holes is the channel's valence edge less the insulator's, and that for electrons is the insulator's conduction edge less the channel's. By our own rule, the glass's valence edge passes over one filled level for every 20 anions, which in oxides usually puts it 0.2 to 0.7 eV under the highest, and with nitrogen can put it further. Its conduction edge passes over up to as many empty levels that are spread over fewer than ten atoms.", "run_times": ["r²SCAN and HSE06 on the channel in our DFT code, 2 runs (3 to 12 atoms): 24 to 45 s each on 16 vCPUs (AMD EPYC, Intel Xeon).", "melt, quench and vibrations of the glass with PET-MAD, 6 runs (100 atoms): 1,605 to 2,419 s each on 4 vCPUs (AMD EPYC).", "r²SCAN relaxation of the glass in our DFT code, 6 runs (100 atoms): 94 to 527 s each on 16 vCPUs (AMD EPYC).", "levels of the glass in our DFT code, once with HSE06 and twice with dielectric-dependent PBE0, 6 runs (100 atoms): 306 to 399 s each on 16 vCPUs (AMD EPYC, Intel Xeon).", "melt and quench of the film with PET-MAD, 16 runs (137 atoms): 2,059 to 2,475 s each on 4 vCPUs (AMD EPYC).", "relaxation of the sheet on the film with PET-MAD and D3, 16 runs (173 atoms): 570 to 3,611 s each on 4 vCPUs (AMD EPYC).", "r²SCAN+rVV10 relaxation of the stack in our DFT code, 16 runs (173 atoms): 100 to 329 s each on 16 vCPUs (AMD EPYC, Intel Xeon)."]}